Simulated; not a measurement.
{"formula": "ZrAuIn", "space_group": "P6_3/mmc", "property": "band gap", "method": {"name": "HSE06, without phonons or spin–orbit coupling", "program": "dft", "known_error": "In our tests HSE06 closed several narrow gaps, of up to 0.3 eV, and an optical one of 0.75 eV. A zero can also be false where the real crystal has a lower symmetry."}, "values": {"band_gap_eV": 0.0, "band_gap_with_spin_orbit_eV": null}, "structure": {"cell": {"a": 4.734, "c": 6.228}, "sites": [["Zr", "2a", 0, 0, 0], ["Au", "2c", "1/3", "2/3", 0.25], ["In", "2d", "1/3", "2/3", 0.75]], "relaxed_in": "r²SCAN", "starting_structure": "a guess, made by putting other elements into a known structure and scaling its cell"}, "ground_state": {"method": "r²SCAN", "program": "dft", "energy_above_hull_meV_per_atom": 111, "band_gap_eV": 0.0, "band_gap_with_spin_orbit_eV": 0.0, "magnetic_order": "none"}, "notes_on_the_results": {"notes": ["HSE06 with spin–orbit coupling wasn't run, since so plain a metal would have no gap with it either.", "The remaining notes are on the crystal's structure and ground state.", "The crystal lies 111 meV per atom above another structure of this formula, one from the Materials Project in space group F-43m."]}, "run_times": {"this_property": ["HSE06 single point with band energies (6 atoms, 180 k-points, bands at 10 k-points): 63 s on 16 vCPUs (Intel Xeon)."]}}